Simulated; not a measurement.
{"formula": "Sr9Ge3N2", "space_group": "P-3m1", "property": "electric field gradients and quadrupole couplings", "method": {"name": "r²SCAN", "program": "dft", "known_error": "In our tests on 74 crystals, none a known magnet or with a U, 83 quadrupole couplings lay typically 10% from the measured ones, but small ones can be far off, and in four salts with nearly degenerate d orbitals Fe's Mössbauer splittings were mostly 1.6 to 3 times too large."}, "notes": ["The gradients are for atoms at rest. Vzz is the tensor's principal value of largest size. A coupling is the size of eQVzz/h, for the isotope's tabulated quadrupole moment Q (Stone, IAEA, INDC(NDS)-0833, 2021). A site's number counts its element's sites in the structure's order.", "The gradients are those of the magnetic state, whose order, uneven filling of the orbitals or slight distortion can give a site a gradient or an asymmetry that the structure's symmetry forbids. Where it makes a site's atoms differ, the largest is given. An NQR line leaves out the hyperfine field of that order, which would split it.", "The remaining notes are on the crystal's structure and ground state.", "r²SCAN can give a metal moments that are too large, or that the real one lacks, and can choose the wrong order."], "caution": "Some of these results are doubtful; see the notes after them.", "structure": {"cell": {"a": 7.279, "c": 8.94}, "sites": [["Sr", "3e", 0.5, 0, 0], ["Sr", "6i", 0.1729, 0.8271, 0.3246], ["Ge", "1a", 0, 0, 0], ["Ge", "2d", "1/3", "2/3", 0.6616], ["N", "2d", "1/3", "2/3", 0.1719]], "relaxed_in": "r²SCAN", "starting_structure": "a guess, made by putting other elements into a known structure and scaling its cell"}, "values": {"sites": {"Sr1": {"Vzz_1e21_V_per_m2": -16.6, "asymmetry": 0.05, "isotope": "87Sr", "quadrupole_coupling_size_MHz": 123, "highest_NQR_line_MHz": 20.4}, "Sr2": {"Vzz_1e21_V_per_m2": -5.79, "asymmetry": 0.05, "isotope": "87Sr", "quadrupole_coupling_size_MHz": 42.7, "highest_NQR_line_MHz": 7.12}, "Ge1": {"Vzz_1e21_V_per_m2": 0.71, "asymmetry": 0.0, "isotope": "73Ge", "quadrupole_coupling_size_MHz": 3.37, "highest_NQR_line_MHz": 0.561}, "Ge2": {"Vzz_1e21_V_per_m2": null}, "N": {"Vzz_1e21_V_per_m2": 0.13, "asymmetry": 0.0, "Vzz_axis": "along c", "isotope": "14N", "quadrupole_coupling_size_MHz": 0.064, "highest_NQR_line_MHz": 0.048}}}, "ground_state": {"method": "r²SCAN", "program": "dft", "energy_above_hull_meV_per_atom": 33, "magnetic_order": "ferromagnetic"}, "notes_on_the_results": {"notes": ["In 10²¹ V/m², Vzz comes out as −0.27 (asymmetry 0.00) at Ge2. That isn't given as a value, since it changes much with the k-points.", "By Löwdin's projections, N's p orbital along the axis of Vzz holds 1.40 electrons, and the two across it 1.41 each on average. These counts move charge from anions to cations, so they compare only between sites with like neighbours, and to about 0.03 electron. In our tests an imbalance of under 0.2 electron followed the gradient poorly.", "At Sr1, Sr2 and Ge1, a coarser mesh of k-points may change the gradient by up to a quarter, or by 0.04 × 10²¹ V/m² where it is small."]}, "run_times": {"this_property": ["r²SCAN single point with electric field gradients, 2 runs (14 atoms, spin-polarised): 42 s (525 k-points) and 45 s (288 k-points) on 16 vCPUs (AMD EPYC).", "r²SCAN single point (14 atoms, 288 k-points, spin-polarised): 59 s on 16 vCPUs (AMD EPYC).", "Together these used 39 vCPU-minutes."]}}